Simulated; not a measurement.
{"formula": "RuCuZnGa", "space_group": "Pmmm", "property": "relaxed structure and formation energy", "method": {"name": "r²SCAN", "program": "dft", "known_error": "On alloys and other crystals with few anions or none in our tests, it missed measured formation enthalpies by 0.05 eV per atom and volumes by 1.5% on average. Its competing phases and elements may have used any of our builds. Put on one zero, their energies agreed within 0.13 meV per atom in nine of ten, but about one magnetic run in fifty ended in another state."}, "notes": ["A learned potential took the relaxation's first steps, and DFT finished it. No distortion of lower symmetry was looked for, except any that an order of spins or orbitals brings, so the crystal may be unstable against one.", "The hull is built from a list of measured and predicted phases of these elements, in the same method. Most of those were relaxed by a learned potential and then loosely by DFT, which in a few left the potential's cell as it was.", "In our tests the cohesive energies of 22 transition metals missed by 0.4 eV per atom on average, and a compound carries its elements' errors in proportion.", "The states at the Fermi level are averaged over about 0.1 eV.", "The formation energy is relative to hcp Ru, fcc Cu, hcp Zn and α-Ga.", "Our list of phases has no other structure of this formula, so none was compared."], "values": {"formation_energy_eV_per_atom": -0.215, "energy_above_hull_meV_per_atom": 19, "cohesive_energy_eV_per_atom": 3.84, "band_gap_eV": 0.0, "states_at_fermi_level_per_eV_per_atom": 0.35, "unenhanced_sommerfeld_coefficient_mJ_per_K2_per_mol_of_atoms": 0.82, "density_g_per_cm3": 9.51, "volume_Å3_per_atom": 13.08, "magnetic_order": "none", "dimensions_of_bonding": 3, "is_polar": false, "nearest_neighbours_Å": {"Cu–Zn": 2.55, "Ru–Ga": 2.55}, "neighbours": {"Ru": "4 Ga at 2.55 Å, 4 Zn at 2.60 Å, 4 Cu at 2.89 Å and 2 Ru at 3.14 Å", "Cu": "4 Zn at 2.55 Å, 4 Ga at 2.60 Å and 4 Ru at 2.89 Å", "Zn": "4 Cu at 2.55 Å, 4 Ru at 2.60 Å and 4 Ga at 2.89 Å", "Ga": "4 Ru at 2.55 Å, 4 Cu at 2.60 Å and 4 Zn at 2.89 Å"}, "shortest_distances_of_other_pairs_Å": {"Cu–Cu": 3.14, "Zn–Zn": 3.14, "Ga–Ga": 3.14}, "lowest_mixture_of_other_formulas": [{"formula": "RuCuZn2", "space_group": "P4/mmm", "share_of_atoms": 0.4, "formation_energy_eV_per_atom": -0.137, "structure_is_from": "Alexandria"}, {"formula": "RuGa2", "space_group": "Fddd", "share_of_atoms": 0.375, "formation_energy_eV_per_atom": -0.439, "structure_is_from": "the Materials Project"}, {"formula": "Cu3Zn", "space_group": "Pm-3m", "share_of_atoms": 0.2, "formation_energy_eV_per_atom": -0.076, "structure_is_by_analogy": true}, {"formula": "Ru", "share_of_atoms": 0.025}], "energy_above_that_mixture_meV_per_atom": 19}, "structure": {"cell": {"a": 3.142, "b": 4.023, "c": 4.141}, "sites": [["Ru", "1a", 0, 0, 0], ["Cu", "1g", 0, 0.5, 0.5], ["Zn", "1d", 0.5, 0, 0.5], ["Ga", "1f", 0.5, 0.5, 0]], "relaxed_in": "r²SCAN", "before_relaxation": {"source": "a calculated one from the Alexandria database", "space_group": "Pmmm", "cell": {"a": 3.181, "b": 4.073, "c": 4.198}, "sites": [["Ru", "1a", 0, 0, 0], ["Cu", "1g", 0, 0.5, 0.5], ["Zn", "1d", 0.5, 0, 0.5], ["Ga", "1f", 0.5, 0.5, 0]]}}, "notes_on_the_results": {"notes": ["No lower state came from starting with parallel or opposed spins."]}, "run_times": {"relaxation_and_ground_state": ["The learned potential PET-MAD, first guess at the structure, which DFT may not use (4 atoms): 12 s on 4 vCPUs (AMD EPYC).", "r²SCAN single point, 9 runs: from 7 s (4 atoms, 576 k-points, light settings) to 15 s (8 atoms, 288 k-points, spin-polarised, light settings) on 4 vCPUs (AMD EPYC), summing to 98 s.", "r²SCAN relaxation (4 atoms, 756 k-points, 6 steps): 15 s on 4 vCPUs (AMD EPYC).", "r²SCAN relaxation (4 atoms, 3,960 k-points, 5 steps): 18 s on 16 vCPUs (AMD EPYC).", "r²SCAN single point with band energies (4 atoms, 882 k-points, bands at 654 k-points): 12 s on 4 vCPUs (AMD EPYC).", "Together these used 14 vCPU-minutes."]}}